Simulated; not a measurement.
{"formula": "MnOF", "space_group": "Pm", "property": "plasma frequency and Fermi velocity", "method": {"name": "r²SCAN+U (U = 1.7 eV on Mn)", "program": "The DFT code and BoltzTraP2 26.3.1", "known_error": "In our tests on 28 metals, its plasma frequencies missed the measured ones by 13% in the median and were mostly too high, most of all in the magnets Fe and FeSn, at 1.7 and 2.6 times the measured."}, "notes": ["BoltzTraP2 interpolated the bands from 760 irreducible k-points. The sums over the Fermi surface are at 300 K, without spin–orbit coupling. The plasma frequency is Drude's, unscreened. All electrons are taken to have one mean free path λ, which isn't calculated. Correlations that make electrons heavier are left out.", "These figures depend on the U, and this method can leave a real Mott insulator metallic.", "These are the figures of the magnetic order that is given, and can change much with that order.", "The remaining notes are on the crystal's structure and ground state.", "r²SCAN+U can choose the wrong magnetic order, or give one to a crystal that really has none."], "caution": "Some of these results are doubtful; see the notes after them.", "values": {"plasma_frequency_eV": 1.07, "rms_fermi_velocity_1e5_m_per_s": 2.89, "resistivity_times_mean_free_path_1e-16_ohm_m2": 127, "lowest_plasma_frequency_eV": 0.05, "highest_plasma_frequency_eV": 1.82, "resistivity_times_mean_free_path_along_best_axis_1e-16_ohm_m2": 43.6, "resistivity_times_mean_free_path_along_worst_axis_1e-16_ohm_m2": null, "spin_polarisation_of_current_percent": 100}, "structure": {"cell": {"a": 4.741, "b": 3.01, "c": 14.142, "beta": 96.21}, "sites": [["Mn", "1a", 0, 0, 0], ["Mn", "1a", 0.052, 0, 0.6664], ["Mn", "1a", 0.1001, 0, 0.331], ["Mn", "1b", 0.485, 0.5, 0.1638], ["Mn", "1b", 0.5256, 0.5, 0.8324], ["Mn", "1b", 0.5767, 0.5, 0.5012], ["O", "1a", 0.2972, 0, 0.1003], ["O", "1a", 0.3378, 0, 0.767], ["O", "1a", 0.3902, 0, 0.4351], ["O", "1a", 0.7052, 0, 0.9006], ["O", "1a", 0.7689, 0, 0.5658], ["O", "1b", 0.2437, 0.5, 0.2677], ["F", "1a", 0.7306, 0, 0.23], ["F", "1b", 0.1927, 0.5, 0.9382], ["F", "1b", 0.2507, 0.5, 0.6044], ["F", "1b", 0.8012, 0.5, 0.0679], ["F", "1b", 0.8551, 0.5, 0.7295], ["F", "1b", 0.8965, 0.5, 0.3898]], "relaxed_in": "r²SCAN+U (U = 1.7 eV on Mn)", "starting_structure": "a calculated one from the Materials Project"}, "ground_state": {"method": "r²SCAN+U", "program": "dft", "energy_above_hull_meV_per_atom": 39, "magnetic_order": "ferrimagnetic", "kind_of_order_is_decided_in_this_method": false}, "notes_on_the_results": {"notes": ["The plasma frequency is 1.82 eV along b, 0.28 along a and 0.05 normal to the ab plane, with a root mean square of 1.07.", "The resistivity times λ is 43.6 × 10⁻¹⁶ Ω m² along b, 1700 along a and 52000 normal to the ab plane, with a harmonic mean of 127. A product of over 999 isn't given as a value, since it is only rough, and the k-mesh's noise can make it far too low.", "The mean plasma frequency is 1.07 eV for the majority spin and 0.00 eV for the minority spin, which add in squares. In these sums the two spins have 0.06 and 0.00 states per eV and atom. With one relaxation time, the current's spin polarisation is 100%, in favour of the majority spin.", "A plasma frequency under 0.2 eV may be mostly the k-mesh's noise.", "Its free electrons move almost only along one direction. Such a metal often opens a gap by a Peierls distortion, which needs a larger cell or less symmetry than the relaxation allows.", "The remaining notes are on the crystal's structure and ground state.", "Another structure of this formula, one from the Materials Project in space group Cmmm, lies 26 meV per atom below the crystal.", "The magnetic order is undecided, since the lowest states are too close to rank with confidence.", "The crystal comes out as a metal with its U, which suits insulators: a U favours moments, and an order of charges or orbitals that would open a gap can be missed."]}, "run_times": {"this_property": ["r²SCAN+U single point with band energies, 6 runs (18 atoms, 432 k-points, spin-polarised): from 73 s to 2.1 min (both of those: bands at 380 k-points) on 16 vCPUs (Intel Xeon), summing to 11 min.", "BoltzTraP2, band interpolation and Boltzmann transport, 3 runs (18 atoms, 4 bands): from 2 s (112 irreducible k-points) to 4 s (760 irreducible k-points) on 4 vCPUs (Intel Xeon), summing to 8 s.", "Together these used 2.8 vCPU-hours."]}}